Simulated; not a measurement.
{"formula": "Ba6Bi2SbAs", "space_group": "P2_1/c", "property": "Mössbauer parameters", "of": {"nucleus": "121Sb"}, "method": {"name": "r²SCAN+rVV10", "program": "dft", "known_error": "In our tests its isomer shifts missed 16 measured ones by 0.5 mm/s on average, and its quadrupole couplings missed 83 measured ones of various elements, three of them Sb's, by 10% in the median."}, "notes": ["The parameters are for atoms at rest. Velocities are for the γ ray of 37.13 keV. The coupling is eQVzz, for the ground level's tabulated quadrupole moment Q of −543 mb (Stone, IAEA, INDC(NDS)-0833, 2021).", "The isomer shift is against InSb, from the density at the nucleus by a straight line that is fitted to the measured shifts of 16 sites. In our tests that line put InSb itself at +0.47 mm/s, and not at zero. How well it ranks similar crystals hasn't been tested.", "Spin–orbit coupling is left out, which can move the gradients at and beside Bi and Sb. In our tests it moved some heavy elements' by next to nothing, and Bi's in Bi₂Se₃ by over half.", "The remaining notes are on the crystal's structure and ground state.", "Without spin–orbit coupling, the gap in r²SCAN+rVV10 of a compound of Pb, Bi or Po can be far wider than the real one, as it is in PbTe and Bi₂Te₃.", "With spin–orbit coupling a gap in r²SCAN+rVV10 is usually too narrow, so it needn't be nearer the real one than the gap without."], "values": {"sites": {"Sb": {"isomer_shift_mm_per_s": 0.99, "quadrupole_coupling_mm_per_s": -3.35, "Vzz_1e21_V_per_m2": 7.64, "asymmetry": 0.37, "Vzz_axis": "at 64° to its shortest bond (to Ba)"}}}, "structure": {"cell": {"a": 8.48, "b": 9.148, "c": 14.705, "beta": 125.13}, "sites": [["Ba", "4e", 0.1251, 0.1823, 0.4336], ["Ba", "4e", 0.2535, 0.6948, 0.4304], ["Ba", "4e", 0.3985, 0.0697, 0.257], ["Bi", "4e", 0.2215, 0.0807, 0.7494], ["Sb", "2a", 0, 0, 0], ["As", "2d", 0.5, 0, 0.5]], "relaxed_in": "r²SCAN+rVV10", "starting_structure": "a calculated one from the Alexandria database"}, "ground_state": {"method": "r²SCAN+rVV10", "program": "dft", "energy_above_hull_meV_per_atom": 56, "magnetic_order": "none"}, "notes_on_the_results": {"notes": ["By Löwdin's projections, Sb's valence shell holds 1.52 s and 4.04 p electrons, of which the p orbital along the axis of Vzz holds 1.33 electrons, and the two across it 1.36 each on average. These counts move charge from anions to cations, so they compare only between sites with like neighbours, and to about 0.03 electron. In our tests an imbalance of under 0.2 electron followed the gradient poorly. In a few test crystals an s electron was worth about −19 mm/s of shift, and a p electron +1."]}, "run_times": {"this_property": ["r²SCAN+rVV10 single point with electric field gradients (20 atoms, 48 k-points): 27 s on 16 vCPUs (AMD EPYC).", "r²SCAN+rVV10 single point (20 atoms, 48 k-points): 36 s on 16 vCPUs (AMD EPYC).", "Together these used 17 vCPU-minutes."]}}